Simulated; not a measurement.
{"material": "amorphous Y₀.₆Ta₀.₄O₁.₉ on GaN", "family": "amorphous insulators on GaN and silicon carbide", "design": {"channel": "GaN", "host": "Y", "guest": "Ta", "share": 0.4, "nitrogen": 0}, "what": "one cell of amorphous Y₀.₆Ta₀.₄O₁.₉", "formula": "Ta14Y20O65", "method": "Quenched from the melt with the learned potential PET-MAD, which also gave the vibrations, and relaxed with its cell in r²SCAN (our DFT code). The gap with vibrations is from one snapshot, so its difference from the gap at rest is noisy. A gap is at Γ. It passes over one filled level for every 20 anions, and up to as many empty ones that are spread over fewer than ten atoms. The optical permittivity is from r²SCAN in VASP.", "check_against_measurements": {"summary": "Barriers for holes were compared with 18 photoemission values from three groups, mostly of simple oxides on GaN. A change of insulator within one group's values was 0.63 eV off, against 1.03 eV for predicting no change, but among the metal oxides alone it was hardly better than predicting no change. Barriers for electrons failed the same check (1.6 eV off, no better than no change), and oxynitrides, the interface's own dipole and the other properties are unchecked.", "properties": {"barrier for holes": {"bar": "missed, with an error in a change of 0.63 eV, where 0.5 was allowed and predicting no change gives 1.03", "least_change_taken_as_resolved": "0.65 eV"}}, "failed": {"barrier for electrons": "an error in a change of 1.63 eV, against a bar of 0.50 and 1.60 for predicting no change"}}, "known_limit": "Against 12 measured cases on GaN and SiC, ten of this method's conduction edges were within about 0.8 eV, as often high as low. MgO's was about 3 eV too low, and that of an oxide of Al and Ti 1.5 eV too high. So a change in the barrier for electrons between insulators was no better than predicting none.", "caveats": ["By our own rule, a cell is partly crystallised if its cations' strongest Bragg peak is over half a perfect crystal's. Glassy ones have 0.15 to 0.4 of it, and some lie between.", "The hybrid's gaps of these glasses can miss those of real films by about 2 eV either way. Silica's is 9.9 eV against a measured 8.9 (Afanas'ev and Stesmans, 2000), and MgO's barriers on GaN are 2.3 eV for holes and 0.1 for electrons, against a measured 1.2 and 2.8 (Supardan and colleagues, 2019)."], "quench_ps": 13.8, "partly_crystallised": false, "density_g_cm3": 6.41, "optical_permittivity_zz": 3.935, "gap_ev": {"r2scan": 4.223, "hse06": 5.318, "dielectric_dependent_pbe0": 6.124, "dielectric_dependent_pbe0_with_vibrations": 5.708}, "cations": {"Ta": {"anions_around": 5.786, "median_bond_angstrom": 1.961}, "Y": {"anions_around": 6.85, "median_bond_angstrom": 2.313}}, "largest_force_left_ev_angstrom": 0.025, "structure_from_learned_potential": {"lattice_angstrom": [[11.161, 0.0, 0.0], [0.0, 11.161, 0.0], [0.0, 0.0, 11.161]], "sites_fractional": [["O", 0.5677, 0.56, 0.7693], ["Ta", 0.3118, 0.9402, 0.0938], ["Y", 0.0927, 0.6821, 0.4389], ["O", 0.6299, 0.8239, 0.1204], ["O", 0.7154, 0.2862, 0.5454], ["O", 0.3932, 0.6504, 0.6576], ["O", 0.315, 0.5824, 0.1437], ["Ta", 0.1368, 0.2426, 0.7595], ["O", 0.3592, 0.468, 0.4639], ["O", 0.0589, 0.6708, 0.8502], ["Y", 0.4036, 0.027, 0.8355], ["O", 0.4965, 0.3185, 0.6583], ["O", 0.5607, 0.1866, 0.8769], ["O", 0.7705, 0.858, 0.7994], ["O", 0.4499, 0.4189, 0.2569], ["Y", 0.1945, 0.6803, 0.0027], ["O", 0.7068, 0.7924, 0.3572], ["O", 0.6112, 0.5139, 0.078], ["Y", 0.86, 0.4328, 0.6082], ["O", 0.4717, 0.8543, 0.7472], ["O", 0.2271, 0.3238, 0.1388], ["Y", 0.3636, 0.1805, 0.5659], ["O", 0.5093, 0.0864, 0.6691], ["O", 0.0127, 0.0004, 0.4912], ["Y", 0.5733, 0.9158, 0.2986], ["O", 0.1271, 0.8124, 0.5892], ["O", 0.1384, 0.4793, 0.9722], ["O", 0.5593, 0.1059, 0.2241], ["Y", 0.638, 0.9284, 0.6296], ["O", 0.8585, 0.5703, 0.7708], ["Ta", 0.0023, 0.5114, 0.8682], ["Y", 0.339, 0.401, 0.003], ["O", 0.8383, 0.1676, 0.3499], ["O", 0.248, 0.2689, 0.89], ["O", 0.0587, 0.1639, 0.6228], ["O", 0.3672, 0.5806, 0.9098], ["O", 0.7616, 0.5618, 0.296], ["Y", 0.9801, 0.8292, 0.1622], ["O", 0.2396, 0.0953, 0.7286], ["O", 0.5146, 0.6236, 0.2927], ["O", 0.6032, 0.7119, 0.9209], ["Y", 0.3793, 0.2306, 0.2575], ["Ta", 0.1806, 0.4125, 0.4993], ["O", 0.2455, 0.0207, 0.954], ["O", 0.859, 0.7854, 0.0153], ["Y", 0.9277, 0.7598, 0.7085], ["Ta", 0.1181, 0.9892, 0.6204], ["O", 0.0005, 0.0173, 0.2639], ["Y", 0.0444, 0.1744, 0.3912], ["Y", 0.1375, 0.1627, 0.0432], ["O", 0.0164, 0.3617, 0.4776], ["Ta", 0.6704, 0.2033, 0.4086], ["O", 0.747, 0.2041, 0.0865], ["O", 0.6693, 0.3334, 0.2909], ["Y", 0.878, 0.0492, 0.8469], ["Y", 0.4854, 0.701, 0.0947], ["O", 0.6934, 0.5561, 0.5273], ["O", 0.4975, 0.209, 0.4238], ["O", 0.0222, 0.1893, 0.8717], ["O", 0.9978, 0.2476, 0.1856], ["Y", 0.3491, 0.8134, 0.5466], ["Ta", 0.7877, 0.6717, 0.4355], ["O", 0.1508, 0.5535, 0.5738], ["Y", 0.8508, 0.9461, 0.3991], ["O", 0.2343, 0.2481, 0.4099], ["Ta", 0.6182, 0.4855, 0.2417], ["O", 0.0557, 0.6423, 0.1445], ["Y", 0.0627, 0.4489, 0.1598], ["Ta", 0.4572, 0.6869, 0.8109], ["O", 0.9549, 0.0413, 0.0372], ["Ta", 0.3439, 0.559, 0.3132], ["Ta", 0.8741, 0.1141, 0.1688], ["Ta", 0.7127, 0.8427, 0.9721], ["O", 0.4744, 0.2668, 0.0722], ["O", 0.4079, 0.8505, 0.2059], ["O", 0.3643, 0.7982, 0.9625], ["O", 0.6773, 0.0361, 0.4546], ["Ta", 0.6259, 0.2241, 0.7259], ["O", 0.2702, 0.0763, 0.1852], ["O", 0.8953, 0.4721, 0.99], ["Y", 0.5131, 0.4984, 0.5921], ["O", 0.0241, 0.3936, 0.7443], ["O", 0.1679, 0.8495, 0.1064], ["O", 0.1702, 0.5007, 0.3328], ["O", 0.7281, 0.356, 0.773], ["Ta", 0.5871, 0.1406, 0.0572], ["O", 0.012, 0.9408, 0.7515], ["O", 0.9253, 0.6108, 0.5314], ["O", 0.8008, 0.8125, 0.5602], ["O", 0.4706, 0.0129, 0.0218], ["O", 0.9359, 0.7623, 0.3488], ["O", 0.2702, 0.996, 0.5321], ["O", 0.5139, 0.8676, 0.4861], ["Y", 0.7126, 0.5106, 0.8965], ["O", 0.7042, 0.0123, 0.9659], ["O", 0.2415, 0.3301, 0.6401], ["O", 0.2925, 0.7021, 0.3909], ["O", 0.7801, 0.979, 0.2148], ["O", 0.7438, 0.0992, 0.7091]]}, "structure_after_r2scan": {"lattice_angstrom": [[10.896, 0.019, 0.105], [0.019, 11.152, -0.074], [0.105, -0.074, 11.411]], "sites_fractional": [["O", 0.5734, 0.5701, 0.7606], ["Ta", 0.3131, 0.9375, 0.0902], ["Y", 0.0868, 0.677, 0.4426], ["O", 0.6354, 0.8266, 0.1129], ["O", 0.7238, 0.2878, 0.5498], ["O", 0.3793, 0.6518, 0.6698], ["O", 0.3112, 0.5828, 0.1471], ["Ta", 0.138, 0.2454, 0.7716], ["O", 0.3551, 0.4692, 0.4632], ["O", 0.0646, 0.6694, 0.8507], ["Y", 0.3998, 0.0405, 0.8349], ["O", 0.4957, 0.3165, 0.6565], ["O", 0.5595, 0.188, 0.8752], ["O", 0.7527, 0.8499, 0.7908], ["O", 0.4487, 0.4201, 0.2607], ["Y", 0.1955, 0.6775, 0.003], ["O", 0.7097, 0.7981, 0.3557], ["O", 0.6139, 0.5107, 0.0807], ["Y", 0.8755, 0.4231, 0.614], ["O", 0.4658, 0.857, 0.7506], ["O", 0.2304, 0.3257, 0.1394], ["Y", 0.3668, 0.1725, 0.5609], ["O", 0.509, 0.0867, 0.6689], ["O", 0.0104, 0.0341, 0.4984], ["Y", 0.573, 0.916, 0.2987], ["O", 0.1075, 0.8171, 0.5861], ["O", 0.1415, 0.4749, 0.9703], ["O", 0.5554, 0.0989, 0.2121], ["Y", 0.6395, 0.9291, 0.6289], ["O", 0.8622, 0.5676, 0.7681], ["Ta", 0.0042, 0.5129, 0.8693], ["Y", 0.3443, 0.3994, 0.0034], ["O", 0.841, 0.1683, 0.3418], ["O", 0.2664, 0.2582, 0.8884], ["O", 0.0197, 0.1502, 0.6874], ["O", 0.3757, 0.5766, 0.9149], ["O", 0.7673, 0.5644, 0.2921], ["Y", 0.9741, 0.8243, 0.1601], ["O", 0.2325, 0.0949, 0.7243], ["O", 0.5144, 0.6265, 0.2859], ["O", 0.6059, 0.708, 0.9231], ["Y", 0.3886, 0.2294, 0.2552], ["Ta", 0.1817, 0.4062, 0.4988], ["O", 0.242, 0.0164, 0.9543], ["O", 0.8677, 0.7938, 0.9977], ["Y", 0.9216, 0.7593, 0.7127], ["Ta", 0.1061, 0.9939, 0.6253], ["O", 0.0066, 0.0118, 0.2614], ["Y", 0.0578, 0.1728, 0.3648], ["Y", 0.1438, 0.1644, 0.0468], ["O", 0.0183, 0.3416, 0.4825], ["Ta", 0.6807, 0.2064, 0.414], ["O", 0.7499, 0.2043, 0.0883], ["O", 0.6695, 0.3359, 0.2994], ["Y", 0.8944, 0.0719, 0.8432], ["Y", 0.4907, 0.6973, 0.094], ["O", 0.6597, 0.5745, 0.5094], ["O", 0.5027, 0.201, 0.4196], ["O", 0.0262, 0.2205, 0.9002], ["O", 0.0005, 0.2452, 0.1846], ["Y", 0.3454, 0.8126, 0.5543], ["Ta", 0.7782, 0.6711, 0.434], ["O", 0.1391, 0.5444, 0.5753], ["Y", 0.86, 0.9459, 0.3992], ["O", 0.243, 0.2458, 0.4066], ["Ta", 0.6212, 0.4868, 0.2423], ["O", 0.0493, 0.6396, 0.1368], ["Y", 0.0613, 0.4496, 0.1568], ["Ta", 0.4568, 0.6913, 0.8146], ["O", 0.9621, 0.0442, 0.0358], ["Ta", 0.341, 0.5589, 0.3115], ["Ta", 0.8743, 0.1109, 0.1652], ["Ta", 0.7154, 0.8477, 0.9635], ["O", 0.4793, 0.2677, 0.0725], ["O", 0.4094, 0.8509, 0.2007], ["O", 0.3666, 0.7934, 0.9652], ["O", 0.6835, 0.0382, 0.4561], ["Ta", 0.627, 0.2244, 0.7265], ["O", 0.273, 0.0761, 0.1826], ["O", 0.8895, 0.4803, 0.9867], ["Y", 0.4989, 0.4997, 0.5977], ["O", 0.0316, 0.3951, 0.7462], ["O", 0.1667, 0.8473, 0.1059], ["O", 0.1635, 0.4983, 0.3349], ["O", 0.7306, 0.3544, 0.7765], ["Ta", 0.5895, 0.1371, 0.0522], ["O", 0.0081, 0.933, 0.759], ["O", 0.9124, 0.5955, 0.521], ["O", 0.8062, 0.8114, 0.5567], ["O", 0.4729, 0.0094, 0.0115], ["O", 0.9423, 0.7639, 0.3475], ["O", 0.2621, 0.9935, 0.5354], ["O", 0.5095, 0.872, 0.4877], ["Y", 0.7097, 0.5149, 0.8947], ["O", 0.714, 0.0187, 0.9606], ["O", 0.2343, 0.318, 0.6352], ["O", 0.2914, 0.7001, 0.3974], ["O", 0.7848, 0.9749, 0.2153], ["O", 0.7458, 0.0986, 0.7108]]}, "run_times": ["r²SCAN and HSE06 on the channel's crystal in our DFT code (4 atoms): 11 s on 16 vCPUs (Intel Xeon).", "melt, quench and vibrations of the glass with PET-MAD, 6 runs (99 atoms): 1,949 to 2,070 s each on 4 vCPUs (AMD EPYC).", "r²SCAN relaxation of the glass in our DFT code, 6 runs (99 atoms): 254 to 506 s each on 16 vCPUs (AMD EPYC).", "levels of the glass in our DFT code, once with HSE06 and twice with dielectric-dependent PBE0, 6 runs (99 atoms): 186 to 446 s each on 16 vCPUs (AMD EPYC, Intel Xeon).", "melt and quench of the insulator on the channel with PET-MAD, 10 runs (281 atoms): 1,383 to 4,446 s each on 16 vCPUs (AMD EPYC).", "r²SCAN relaxation of the stack in our DFT code, 10 runs (371 atoms): 373 to 1,500 s each on 16 vCPUs (AMD EPYC, Intel Xeon)."]}